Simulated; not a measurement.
{"formula": "C13H20O5", "space_group": "P2_1", "property": "band gap", "method": {"name": "HSE06, without phonons or spin–orbit coupling, but for the values that name the coupling", "program": "dft", "known_error": "In our tests on crystals of molecules or rare-gas atoms, HSE06's gap was 2 to 4.6 eV narrower than our G₀W₀'s and 3.8 narrower than one measured band gap, though 0.3 above one edge of absorption."}, "notes": ["HSE06's band edges were sought on its k-mesh, at points where the ground state's bands lie at or near their edges, and where its own levels pointed to a narrower gap. So a place that symmetry doesn't fix is usually taken from those bands, and is only rough.", "Coordinates of k are in the reciprocal axes of the conventional cell."], "values": {"band_gap_eV": 6.4, "gap_type": "indirect, but nearly direct", "valence_top_at": "zone-boundary point k = (0, 0, 0.5)", "conduction_bottom_at": "zone-boundary point k = (0.5, 0, 0)", "least_direct_gap_eV": 6.42, "least_direct_gap_at": "near k = (0.07, 0, −0.19)", "band_gap_with_spin_orbit_eV": 6.39}, "structure": {"cell": {"a": 9.088, "b": 7.203, "c": 9.281, "beta": 97.05}, "sites": [["C", "2a", 0.0242, 0.0105, 0.3168], ["C", "2a", 0.0269, 0.8364, 0.072], ["C", "2a", 0.1125, 0.9373, 0.1982], ["C", "2a", 0.1394, 0.5, 0.7354], ["C", "2a", 0.129, 0.1509, 0.6839], ["C", "2a", 0.1835, 0.3045, 0.7886], ["C", "2a", 0.2535, 0.446, 0.2576], ["C", "2a", 0.3406, 0.6797, 0.6806], ["C", "2a", 0.3502, 0.2809, 0.8348], ["C", "2a", 0.3727, 0.3107, 0.3133], ["C", "2a", 0.389, 0.7943, 0.5578], ["C", "2a", 0.441, 0.454, 0.8823], ["C", "2a", 0.4736, 0.5727, 0.7548], ["H", "2a", 0.0087, 0.1498, 0.658], ["H", "2a", 0.0477, 0.932, 0.4178], ["H", "2a", 0.0528, 0.1553, 0.3413], ["H", "2a", 0.1617, 0.5917, 0.8292], ["H", "2a", 0.163, 0.0166, 0.7312], ["H", "2a", 0.1683, 0.0496, 0.1475], ["H", "2a", 0.1777, 0.17, 0.5831], ["H", "2a", 0.1594, 0.375, 0.1975], ["H", "2a", 0.2007, 0.8423, 0.2422], ["H", "2a", 0.2172, 0.5193, 0.3498], ["H", "2a", 0.3032, 0.7745, 0.7616], ["H", "2a", 0.2987, 0.8831, 0.5094], ["H", "2a", 0.2981, 0.545, 0.1851], ["H", "2a", 0.3353, 0.2122, 0.3929], ["H", "2a", 0.3603, 0.1806, 0.9236], ["H", "2a", 0.3874, 0.5375, 0.9597], ["H", "2a", 0.3984, 0.2149, 0.7452], ["H", "2a", 0.425, 0.7027, 0.4744], ["H", "2a", 0.4525, 0.909, 0.0603], ["H", "2a", 0.4837, 0.983, 0.327], ["O", "2a", 0.1129, 0.2804, 0.9222], ["O", "2a", 0.0818, 0.8048, 0.9616], ["O", "2a", 0.2225, 0.5618, 0.6239], ["O", "2a", 0.4154, 0.2075, 0.1961], ["O", "2a", 0.4933, 0.4133, 0.3844]], "relaxed_in": "r²SCAN+rVV10", "starting_structure": "a measured one from the Crystallography Open Database"}, "ground_state": {"method": "r²SCAN+rVV10", "program": "dft", "energy_above_hull_meV_per_atom": 170, "band_gap_eV": 5.1, "magnetic_order": "none"}, "notes_on_the_results": {"notes": ["The gap with spin–orbit coupling is HSE06's, less the 0.01 eV that the coupling takes from the gap in r²SCAN on this structure.", "The remaining notes are on the crystal's structure and ground state.", "Its volume ends 6% smaller than in the measured structure from which it began. The calculation leaves out thermal and zero-point expansion."]}, "run_times": {"this_property": ["HSE06 single point with band energies (76 atoms, 12 k-points, bands at 7 k-points): 54 s on 16 vCPUs (Intel Xeon).", "r²SCAN single point, 2 runs (76 atoms): 16 s (16 k-points) and 49 s (75 k-points) on 16 vCPUs (Intel Xeon).", "r²SCAN single point with band energies, 2 runs (76 atoms, 16 k-points): 26 s (bands at 44 k-points) and 63 s (bands at 70 k-points) on 16 vCPUs.", "r²SCAN+SOC single point with band energies (76 atoms, 16 k-points, with a search for the band edges over many further k-points): 4.2 min on 16 vCPUs (Intel Xeon).", "Together these used 2.1 vCPU-hours.", "Of these, the runs added for a study of the band edges with spin–orbit coupling (methods run: r²SCAN, r²SCAN+SOC) used 1.8 vCPU-hours.", "A calculation may also rest on runs that weren't added for it."]}}